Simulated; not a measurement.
{"formula": "Co3S4", "space_group": "Fd-3m", "property": "infrared spectrum", "method": {"name": "r²SCAN, from the harmonic vibrations at Γ and the Born charges, with those charges from Berry phases, and with the electronic permittivity in HSE06", "program": "dft", "known_error": "In our tests of r²SCAN on 200 measured infrared and Raman lines of 41 crystals, half of the frequencies were within 1.6% and nine in ten within 7%, soft ones worst, but no intensity was compared with a measurement; none of those tests was on a magnet."}, "notes": ["In our tests HSE06's electronic permittivity was 5% below the measured one in MnO, and 7 to 25% below PBEsol+U's in four oxides.", "By symmetry, the optical modes are A1g + Eg + 3T2g, seen in Raman spectra alone; 4T1u, seen in infrared spectra alone; and 2A2u + 2Eu + T1g + 2T2u, seen in neither.", "The lines are at their harmonic, transverse frequencies. Stability away from Γ wasn't calculated. Intensities are areas, averaged over directions and for a mole of the formula as it's written. A relative one has the largest as 100, and is null where symmetry forbids the line. Only the main shares of the kinetic energy are given. A line with no motion named may still stretch bonds.", "The remaining notes are on the crystal's structure and ground state.", "r²SCAN's large moments can open a gap in a chalcogenide or pnictide of Fe, Co or Ni that is really a metal, as FeSe is, though a real gap may also be over twice as wide.", "r²SCAN can choose the wrong magnetic order, or give one to a crystal that really has none."], "caution": "Some of these results are doubtful; see the notes after them.", "structure": {"origin_choice": 2, "cell": {"a": 9.446}, "sites": [["Co", "8a", 0.125, 0.125, 0.125], ["Co", "16d", 0.5, 0.5, 0.5], ["S", "32e", 0.2618, 0.2618, 0.2618]], "relaxed_in": "r²SCAN", "starting_structure": "a measured one from the Crystallography Open Database"}, "values": {"infrared_active_lines": 4, "strongest_line_cm-1": 377, "its_intensity_km_per_mol": 195, "total_intensity_km_per_mol": 501, "highest_polar_longitudinal_frequency_cm-1": 381, "lines": [{"frequency_cm-1": 156, "symmetry": "T2g", "relative_intensity": null, "raman_active": true, "kinetic_energy": "Co 79%, S 21%"}, {"frequency_cm-1": 166, "symmetry": "T1u", "relative_intensity": 65, "raman_active": false, "kinetic_energy": "Co 72%, S 28%"}, {"frequency_cm-1": 168, "symmetry": "T2u", "relative_intensity": null, "raman_active": false, "kinetic_energy": "Co 63%, S 37%"}, {"frequency_cm-1": 260, "symmetry": "Eu", "relative_intensity": null, "raman_active": false, "kinetic_energy": "Co 88%"}, {"frequency_cm-1": 269, "symmetry": "T1g", "relative_intensity": null, "raman_active": false, "kinetic_energy": "S 100%"}, {"frequency_cm-1": 269, "symmetry": "T1u", "relative_intensity": 0, "raman_active": false, "kinetic_energy": "Co 94%"}, {"frequency_cm-1": 285, "symmetry": "Eg", "relative_intensity": null, "raman_active": true, "kinetic_energy": "S 100%"}, {"frequency_cm-1": 322, "symmetry": "A2u", "relative_intensity": null, "raman_active": false, "kinetic_energy": "Co 100%"}, {"frequency_cm-1": 338, "symmetry": "T2u", "relative_intensity": null, "raman_active": false, "kinetic_energy": "S 63%, Co 37%", "motion": "stretches Co–S"}, {"frequency_cm-1": 339, "symmetry": "T2g", "relative_intensity": null, "raman_active": true, "kinetic_energy": "S 90%"}, {"frequency_cm-1": 345, "symmetry": "Eu", "relative_intensity": null, "raman_active": false, "kinetic_energy": "S 88%", "motion": "stretches Co–S"}, {"frequency_cm-1": 367, "symmetry": "T1u", "relative_intensity": 91, "raman_active": false, "kinetic_energy": "S 53%, Co 47%", "motion": "stretches Co–S"}, {"frequency_cm-1": 370, "symmetry": "A2u", "relative_intensity": null, "raman_active": false, "kinetic_energy": "S 100%", "motion": "stretches Co–S"}, {"frequency_cm-1": 373, "symmetry": "T2g", "relative_intensity": null, "raman_active": true, "kinetic_energy": "S 89%", "motion": "stretches Co–S"}, {"frequency_cm-1": 377, "symmetry": "T1u", "relative_intensity": 100, "raman_active": false, "kinetic_energy": "S 71%, Co 29%", "motion": "stretches Co–S"}, {"frequency_cm-1": 392, "symmetry": "A1g", "relative_intensity": null, "raman_active": true, "kinetic_energy": "S 100%", "motion": "stretches Co–S"}]}, "ground_state": {"method": "r²SCAN", "program": "dft", "energy_above_hull_meV_per_atom": 0, "magnetic_order": "antiferromagnetic"}, "notes_on_the_results": {"notes": ["The second strongest line, at 367 cm⁻¹, is 91% as strong as the strongest, so a small error could make them change places.", "The Born charges, as means over directions and each element's atoms, are 1.12 for Co and −0.84 for S. A flat surface's strongest phonon polariton, at which the permittivity is −1, lies at 381 cm⁻¹."]}, "run_times": {"this_property": ["r²SCAN finite-difference Γ-point phonons with their ground state (14 atoms, 6×6×6 k-mesh, spin-polarised): 3.4 min on 16 vCPUs (AMD EPYC).", "r²SCAN single point with Berry-phase polarisation (14 atoms, 6×6×6 k-mesh, spin-polarised): 81 s on 4 vCPUs (AMD EPYC).", "r²SCAN single point with Berry-phase polarisation, 4 runs (14 atoms, 6×6×6 k-mesh, spin-polarised): 56 to 97 s each on 16 vCPUs (AMD EPYC), summing to 5.3 min.", "HSE06 single point (14 atoms, 4×4×4 k-mesh, spin-polarised): 80 s on 16 vCPUs (AMD EPYC).", "HSE06 DFPT permittivity and Born charges with their ground state (14 atoms, 4×4×4 k-mesh, 6×6×6 k-mesh for the field's response in a reduced basis, 2×2×2 k-mesh for the exact exchange in that response, spin-polarised): 21 min on 32 vCPUs (AMD EPYC).", "Together these used 14 vCPU-hours."]}}